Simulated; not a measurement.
{"formula": "C10H28N32O8", "space_group": "P-1", "property": "band gap", "method": {"name": "HSE06, without phonons or spin–orbit coupling, but for the values that name the coupling", "program": "dft", "known_error": ""}, "notes": ["Coordinates of k are in the reciprocal axes of the conventional cell."], "values": {"band_gap_eV": 3.45, "gap_type": "indirect, but nearly direct", "valence_top_at": "Γ", "conduction_bottom_at": "zone-boundary point k = (0, 0, 0.5)", "least_direct_gap_eV": 3.46, "least_direct_gap_at": "zone-boundary point k = (0, 0, 0.5)", "band_gap_with_spin_orbit_eV": 3.45}, "structure": {"cell": {"a": 9.159, "b": 9.275, "c": 9.803, "alpha": 110.45, "beta": 95.86, "gamma": 116.54}, "sites": [["C", "2i", 0.0165, 0.4746, 0.0583], ["C", "2i", 0.1392, 0.3995, 0.203], ["C", "2i", 0.2319, 0.9402, 0.1398], ["C", "2i", 0.2977, 0.7515, 0.5335], ["C", "2i", 0.444, 0.9773, 0.0445], ["H", "2i", 0.0387, 0.9898, 0.1169], ["H", "2i", 0.0625, 0.6576, 0.6931], ["H", "2i", 0.0589, 0.9197, 0.2549], ["H", "2i", 0.1692, 0.1946, 0.6251], ["H", "2i", 0.2215, 0.3247, 0.3484], ["H", "2i", 0.2384, 0.0004, 0.8438], ["H", "2i", 0.2421, 0.3856, 0.9205], ["H", "2i", 0.3227, 0.1929, 0.9948], ["H", "2i", 0.338, 0.2043, 0.6777], ["H", "2i", 0.3341, 0.8377, 0.3485], ["H", "2i", 0.3558, 0.3859, 0.2351], ["H", "2i", 0.3476, 0.605, 0.0336], ["H", "2i", 0.3891, 0.4682, 0.7794], ["H", "2i", 0.4114, 0.6245, 0.7387], ["O", "2i", 0.0591, 0.2148, 0.4573], ["O", "2i", 0.1102, 0.8413, 0.4039], ["O", "2i", 0.2481, 0.2185, 0.7158], ["O", "2i", 0.463, 0.5969, 0.8119], ["N", "2i", 0.0044, 0.6116, 0.7676], ["N", "2i", 0.0697, 0.7928, 0.5042], ["N", "2i", 0.082, 0.5657, 0.8575], ["N", "2i", 0.0844, 0.9277, 0.1589], ["N", "2i", 0.157, 0.4587, 0.0937], ["N", "2i", 0.1591, 0.7471, 0.576], ["N", "2i", 0.2367, 0.0581, 0.9528], ["N", "2i", 0.2428, 0.3602, 0.2625], ["N", "2i", 0.2905, 0.4811, 0.0315], ["N", "2i", 0.3032, 0.9969, 0.0395], ["N", "2i", 0.3239, 0.8895, 0.2026], ["N", "2i", 0.3682, 0.7975, 0.4303], ["N", "2i", 0.3905, 0.7027, 0.5998], ["N", "2i", 0.4568, 0.9118, 0.1411], ["N", "2i", 0.4828, 0.278, 0.4628], ["N", "2i", 0.4948, 0.2219, 0.5645]], "relaxed_in": "r²SCAN+rVV10", "starting_structure": "a measured one from the Crystallography Open Database"}, "ground_state": {"method": "r²SCAN+rVV10", "program": "dft", "energy_above_hull_meV_per_atom": 296, "band_gap_eV": 2.55, "magnetic_order": "none"}, "notes_on_the_results": {"notes": ["Spin–orbit coupling doesn't change the gap in r²SCAN on this structure, and so is taken not to change HSE06's."]}, "run_times": {"this_property": ["HSE06 single point with band energies (78 atoms, 18 k-points, bands at 6 k-points): 24 s on 32 vCPUs (AMD EPYC).", "r²SCAN single point, 2 runs (78 atoms): 8 s (3×3×3 k-mesh) and 17 s (4×4×4 k-mesh) on 16 vCPUs (AMD EPYC).", "r²SCAN single point with band energies, 2 runs (78 atoms, 3×3×3 k-mesh): 11 s (bands at 14 k-points) and 41 s (bands at 96 k-points) on 16 vCPUs.", "r²SCAN+SOC single point with band energies (78 atoms, 3×3×3 k-mesh, with a search for the band edges over many further k-points): 25 s on 16 vCPUs (AMD EPYC).", "Together these used 40 vCPU-minutes.", "Of these, the runs added for a study of the band edges with spin–orbit coupling (methods run: r²SCAN, r²SCAN+SOC) used 27 vCPU-minutes.", "A calculation may also rest on runs that weren't added for it."]}}